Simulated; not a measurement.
{"formula": "CuC10N4H4S4Cl2", "space_group": "P-1", "property": "effective masses", "method": {"name": "r²SCAN+rVV10 without spin–orbit coupling or phonons, as the bare bands' conductivity masses, averaged over each edge's carriers at 300 K", "program": "The DFT code and BoltzTraP2 26.3.1", "known_error": "We have no test on magnets or on bands as narrow as its electrons' and holes', whose masses depend strongly on the functional, and whose real carriers often hop as small polarons."}, "notes": ["A carrier's mass is the harmonic mean over directions.", "The distance to the next band is the least at one k-point, among the states within 0.1 eV of the edge.", "The moments are held in their order, which a real crystal may have lost at 300 K. Another order, even of nearly the same energy, can halve or double a heavy mass.", "Values are capped at 50 mₑ. A heavier mass is only rough, and the interpolation's noise can make it far too light.", "The remaining notes are on the crystal's structure and ground state.", "r²SCAN binds monovalent Cu in halides too weakly against divalent Cu and the metal, by 0.3 to 0.5 eV for each Cu atom in our tests against measurement. So it makes the real CuCl, CuBr and CuI unstable, and halides with less Cu too stable.", "Without a U, the gap in r²SCAN+rVV10 of a compound with moments on an open d shell can be several times too narrow.", "r²SCAN+rVV10 can choose the wrong magnetic order, or give one to a crystal that really has none."], "caution": "Some of these results are doubtful; see the notes after them.", "values": {"electron_mass_mₑ": "over 50", "electron_masses_by_direction_mₑ": {"at 11° from c": "over 50", "at 2° from the normal to the bc plane": "over 50", "at 11° from the normal to the ac plane": "over 50"}, "electron_density_of_states_mass_mₑ": 14, "effective_density_of_conduction_states_at_300_K_per_cm3": 1.3e+21, "distance_to_the_next_conduction_band_of_its_spin_eV": 0.98, "hole_mass_mₑ": 8.9, "hole_masses_by_direction_mₑ": {"at 3° from a": 3.5, "at 2° from b": 24, "at 2° from the normal to the ab plane": "over 50"}, "hole_density_of_states_mass_mₑ": 8.0, "effective_density_of_valence_states_at_300_K_per_cm3": 5.7e+20, "distance_to_the_next_valence_band_of_its_spin_eV": 0.09}, "structure": {"cell": {"a": 3.807, "b": 7.917, "c": 11.31, "alpha": 99.29, "beta": 97.78, "gamma": 91.88}, "sites": [["Cu", "1a", 0, 0, 0], ["C", "2i", 0.0601, 0.6605, 0.8576], ["C", "2i", 0.0787, 0.5326, 0.7607], ["C", "2i", 0.1336, 0.1565, 0.2717], ["C", "2i", 0.134, 0.2943, 0.3696], ["C", "2i", 0.4076, 0.0471, 0.4629], ["N", "2i", 0.0192, 0.4448, 0.3539], ["N", "2i", 0.0389, 0.1811, 0.1582], ["H", "2i", 0.1278, 0.6405, 0.9499], ["H", "2i", 0.1708, 0.4082, 0.7751], ["S", "2i", 0.2534, 0.9613, 0.3112], ["S", "2i", 0.2956, 0.2557, 0.5138], ["Cl", "2i", 0.3448, 0.1716, 0.9205]], "relaxed_in": "r²SCAN+rVV10", "starting_structure": "a measured one from the Crystallography Open Database"}, "ground_state": {"method": "r²SCAN+rVV10", "program": "dft", "energy_above_hull_meV_per_atom": 293, "magnetic_order": "antiferromagnetic"}, "notes_on_the_results": {"notes": ["Electrons: 51 mₑ at 11° from c, 71 at 2° from the normal to the bc plane and 300 at 11° from the normal to the ac plane, with a harmonic mean of 81. Their density-of-states mass, with all bands and valleys, is 14.2 mₑ. At the edge's own wavevector, the next band of its spin lies 1.35 eV higher. Among the states within 0.1 eV of the edge, that vertical distance falls to about 0.98 eV.", "Holes: 3.45 mₑ at 3° from a, 23.7 at 2° from b and 170 at 2° from the normal to the ab plane, with a harmonic mean of 8.87. Their density-of-states mass, with all bands and valleys, is 7.98 mₑ. At the edge's own wavevector, the next band of its spin lies 0.35 eV lower. Among the states within 0.1 eV of the edge, that vertical distance falls to about 0.09 eV.", "The gap of these bands, 0.29 eV, is well under HSE06's, 1.41, but HSE06 can overstate the gaps of such compounds, so either may be the nearer.", "The magnetic cell is twice as large as the crystal's primitive cell. That folds the bands, so the next band can be the same one, brought from another wavevector."]}, "run_times": {"this_property": ["r²SCAN+rVV10 single point with band energies, 5 runs (50 atoms, 72 k-points, spin-polarised): from 57 s (bands at 46 k-points) to 2.7 min (bands at 320 k-points) on 16 vCPUs (AMD EPYC), summing to 9.7 min.", "BoltzTraP2, band interpolation and Boltzmann transport (50 atoms, 6 bands, 385 irreducible k-points): 3 s on 4 vCPUs (Intel Xeon).", "Together these used 2.6 vCPU-hours."]}}